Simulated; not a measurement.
{"formula": "Li2PdO2", "space_group": "Immm", "property": "point defect", "of": {"defect": "interstitial O"}, "method": {"name": "HSE06 supercell at one k-point, with the atoms held where r²SCAN left them after a search in PBEsol, and corrected for its size", "program": "VASP 6.6.1, with our DFT code for the band gap and the permittivities, and pydefect 0.10.1 for the correction"}, "notes": ["Charges from 0 to −2 were calculated, in a supercell of 80 atoms whose images lie 9.6 Å apart. There, at one mean-value k-point, away from Γ, VASP relaxed eight defect structures with PBEsol, and then, with r²SCAN, the best at each charge that the defect held. A relaxation stops, often at its first step in the second functional, once it is predicted to gain under 4 meV more in the first or 8 meV in the second, and that gain is counted. One that runs out of steps may have up to 50 meV left. The size correction (after Kumagai and Oba) uses a static permittivity of 5.7 to 14.4 by axis.", "Each charge's spin was chosen at a k-point that splits degenerate levels, and in PBEsol unless another came close there, so a higher one may be the true one. Only its likeliest places were calculated, so a lower one may have been missed. Only the nearest neighbours are listed, so longer bonds may be left out.", "In such a compound of Pd, HSE06's gap may be too wide as well as too narrow, and the levels' depths err with it.", "The remaining notes are on the crystal's structure and ground state.", "In our tests on compounds of Rh, Ir, Pd, Pt or Au with oxygen or a halogen, the gap in r²SCAN was typically 30 to 50% narrower than HSE06's, which may itself be too wide."], "structure": {"cell": {"a": 2.991, "b": 3.743, "c": 9.203}, "sites": [["Li", "4i", 0, 0, 0.2992], ["Pd", "2a", 0, 0, 0], ["O", "4j", 0.5, 0, 0.1509]], "relaxed_in": "r²SCAN", "starting_structure": "a measured one from the Crystallography Open Database"}, "values": {"host_band_gap_eV": 3.2, "stable_charges": [0, -1], "further_charges_may_be_stable": true, "transition_levels": [{"charges": "0/-1", "above_valence_band_eV": 1.9, "below_conduction_band_eV": 1.29}]}, "ground_state": {"method": "r²SCAN", "program": "our DFT code", "energy_above_hull_meV_per_atom": 0, "magnetic_order": "none"}, "notes_on_the_results": {"notes": ["VASP then ran HSE06 on two of the defect's structures and on the perfect cell, with the atoms held. Those are the states that were stable in r²SCAN or might become so, and the hybrid hasn't tested any other charge. The valence-band top is the perfect cell's highest level, moved by r²SCAN's step from its k-point to the true top, and the gap of 3.2 eV is HSE06's by our DFT code.", "As the Fermi level rises through the gap, the defect's charge goes from 0 to −1. (0/−1) lies 1.90 eV above the valence-band top and 1.29 eV below the conduction-band bottom. No positive state was found to be stable in the gap.", "Counting from the valence-band top, the study from r²SCAN's energies, in the same gap, has (0/−1) at 2.19 eV.", "At a charge of −1, with one unpaired electron and 87% of the atoms' spin on one O and two Pd, it has 4 Li at 1.94 Å and 2 Pd at 2.18 Å. At a charge of 0, it has 4 Li at 2.04 Å and 2 Pd at 2.07 Å.", "No run was made at a positive charge, since the search stops where PBEsol shows no level of the defect's own for more holes, so such a state isn't ruled out."], "on_the_method": {"known_error": "This sort of defect wasn't checked systematically, but donors' levels deeper than 0.1 eV were 0.3 eV from measured ones on average, and anion vacancies' 0.5 eV."}}, "run_times": {"this_property": ["Our DFT code, r²SCAN single point (5 atoms, 200 k-points): 5 s on 4 vCPUs (AMD EPYC).", "Our DFT code, HSE06 single point with band energies (5 atoms, 243 k-points, bands at 6 k-points): 20 s on 16 vCPUs (AMD EPYC).", "Our DFT code, r²SCAN single point with band energies (5 atoms, 384 k-points, bands at 4 k-points): 7 s on 4 vCPUs (AMD EPYC).", "Our DFT code, r²SCAN DFPT Γ-point phonons, permittivity and Born charges with their ground state (5 atoms, 320 k-points, further k-points of its own for the field's response): 16 s on 16 vCPUs (AMD EPYC).", "pydefect, finite-size charge corrections, 5 runs: 2 to 4 s each on 4 vCPUs, summing to 13 s.", "Its runs, timed or not, include those on the perfect crystal, and the semilocal search for the defect's structures."]}}